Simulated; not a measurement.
{"formula": "Mn4GaAl5", "space_group": "C2/m", "property": "orbital make-up of the electronic states", "method": {"name": "r²SCAN, with Löwdin's projections of the states", "program": "our DFT code", "known_error": "In our tests on 61 crystals, our DFT code and VASP agreed within 0.05 eV on a centre and 1 point on a share nine times in ten, but another choice of orbitals often changes a share by 10 to 60% of itself, and typically moves a centre by 0.1 eV, or by 0.3 for an early metal's d and 0.7 for a metal's p."}, "notes": ["Our DFT code projects the states on free atoms' orbitals, made orthogonal by Löwdin's method, and our own script averages over energy, so counts and shares are approximate.", "A shell's centre is the mean energy of the middle 80% of its filled states, over all its element's atoms, and its marks are the means around their 10% and 90% points. Its count includes its share of the bonds, so a formally empty shell has one too.", "Energies are from the Fermi level, and states are counted down to −12 eV, or −17 for Ga 4s, Ga 4p and Al 3p. A shell may have gaps between its marks, so its centre is a mean and needn't be a level. Weight in a distant band can pull a mark far out, and the centre too.", "Densities of states are of both spins, and are converged to about 5%, except beside narrow peaks and in dips. Those at the Fermi level are averaged over about 0.1 eV, so beside a steep edge they take in its tail.", "The rest of the states lies in shells that aren't named, such as most elements' outer s, or in no orbital, as between the atoms. Most metals' empty p shells aren't projected on, so their neighbours' counts and shares take in part of that weight.", "The remaining notes are on the crystal's structure and ground state.", "r²SCAN can give a metal moments that are too large, or that the real one lacks, and can choose the wrong order.", "r²SCAN's large moments on Mn made several metals' volumes over 5% too large in our tests."], "structure": {"cell": {"a": 13.58, "b": 4.027, "c": 6.226, "beta": 117.3}, "sites": [["Mn", "4i", 0.1741, 0, 0.9243], ["Mn", "4i", 0.4837, 0, 0.2291], ["Ga", "2a", 0, 0, 0], ["Al", "2c", 0, 0, 0.5], ["Al", "4i", 0.3274, 0, 0.7882], ["Al", "4i", 0.3317, 0, 0.3653]], "relaxed_in": "r²SCAN", "starting_structure": "a calculated one from the Alexandria database"}, "values": {"filled_shells": {"Mn 3d": {"electrons_per_atom": 5.8, "centre_eV": -2.51, "lower_mark_eV": -4.4, "upper_mark_eV": -0.8}, "Ga 4s": {"electrons_per_atom": 1.2, "centre_eV": -7.13, "lower_mark_eV": -9.7, "upper_mark_eV": -3.1}, "Ga 4p": {"electrons_per_atom": 2.4, "centre_eV": -3.73, "lower_mark_eV": -7.4, "upper_mark_eV": -1.1}, "Al 3p": {"electrons_per_atom": 2.3, "centre_eV": -3.5, "lower_mark_eV": -7.5, "upper_mark_eV": -0.9}}, "states_at_the_fermi_level_per_eV_per_atom": 0.42, "mean_states_per_eV_per_atom_in_ranges_from_the_fermi_level": {"−1.5 to 0 eV": 0.55, "−0.3 to 0 eV": 0.44, "0 to 0.3 eV": 0.48, "0 to 1.5 eV": 0.51}, "shares_at_the_fermi_level_percent": {"Mn 3d": 59, "Al 3p": 25, "Ga 4p": 5, "Ga 4s": 1, "the rest": 10}, "states_at_the_fermi_level_per_eV_per_atom_of_its_element": {"Mn 3d": 0.62, "Ga 4s": 0.026, "Ga 4p": 0.21, "Al 3p": 0.21}}, "ground_state": {"method": "r²SCAN", "program": "our DFT code", "energy_above_hull_meV_per_atom": 67, "magnetic_order": "ferromagnetic"}, "notes_on_the_results": {"notes": ["Within 1.5 eV of the Fermi level the density of states, per eV and atom and averaged over about 0.1 eV, is highest (0.66) at +1.40 eV. Within 1.5 eV of the Fermi level it is lowest (0.38) at +0.75 eV."]}, "run_times": {"this_property": ["Our DFT code, r²SCAN single point with density of states (10 atoms, 567 k-points, 3,468-point k-mesh for the density of states, spin-polarised): 87 s on 16 vCPUs (AMD EPYC)."]}}